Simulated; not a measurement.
{"formula": "C16H16FN3O4", "space_group": "P-1", "property": "band gap", "method": {"name": "HSE06, without phonons or spin–orbit coupling, but for the values that name the coupling", "program": "dft", "known_error": ""}, "notes": ["Coordinates of k are in the reciprocal axes of the conventional cell."], "structure": {"cell": {"a": 8.411, "b": 8.729, "c": 11.036, "alpha": 72.94, "beta": 69.66, "gamma": 75.59}, "sites": [["C", "2i", -0.0058, 0.2952, 0.4881], ["C", "2i", 0.0465, 0.144, 0.561], ["C", "2i", 0.0915, 0.7513, 0.0851], ["C", "2i", 0.1111, 0.8996, 0.2147], ["C", "2i", 0.1079, 0.3808, 0.3828], ["C", "2i", 0.1524, 0.596, 0.8017], ["C", "2i", 0.2101, 0.0004, 0.1033], ["C", "2i", 0.2178, 0.0742, 0.5248], ["C", "2i", 0.2348, 0.9666, 0.9796], ["C", "2i", 0.277, 0.1293, 0.1094], ["C", "2i", 0.2818, 0.3126, 0.3476], ["C", "2i", 0.3216, 0.0672, 0.8627], ["C", "2i", 0.3352, 0.1579, 0.4186], ["C", "2i", 0.3671, 0.2246, -0.0053], ["C", "2i", 0.3864, 0.194, 0.8692], ["C", "2i", 0.4717, 0.2845, 0.6362], ["H", "2i", 0.0456, 0.6482, 0.0798], ["H", "2i", 0.0143, 0.6438, 0.8274], ["H", "2i", 0.0623, 0.5014, 0.3314], ["H", "2i", 0.182, 0.5103, 0.8892], ["H", "2i", 0.1844, 0.5306, 0.7239], ["H", "2i", 0.2212, 0.7773, 0.8284], ["H", "2i", 0.2585, 0.1519, 0.2051], ["H", "2i", 0.2556, 0.9539, 0.5814], ["H", "2i", 0.3348, 0.0434, 0.7686], ["H", "2i", 0.3673, 0.5164, 0.2183], ["H", "2i", 0.3409, 0.2914, 0.6343], ["H", "2i", 0.4203, 0.3586, 0.0836], ["H", "2i", 0.47, 0.1046, 0.3905], ["H", "2i", 0.4491, 0.829, 0.3873], ["H", "2i", 0.471, 0.6141, 0.4352], ["H", "2i", 0.5228, 0.3608, 0.2416], ["O", "2i", 0.0724, 0.9378, 0.3328], ["O", "2i", 0.251, 0.7237, 0.7531], ["O", "2i", 0.4377, 0.3481, 0.9912], ["O", "2i", 0.4703, 0.2972, 0.7628], ["N", "2i", 0.0548, 0.776, 0.2075], ["N", "2i", 0.1738, 0.8395, 0.9726], ["N", "2i", 0.3986, 0.3936, 0.2369], ["F", "2i", 0.1732, 0.6392, 0.4764]], "relaxed_in": "r²SCAN+rVV10", "starting_structure": "a measured one from the Crystallography Open Database"}, "values": {"band_gap_eV": 3.66, "gap_type": "indirect", "valence_top_at": "zone-boundary point k = (0, 0.5, 0.5)", "conduction_bottom_at": "zone-boundary point k = (0.5, 0.5, 0)", "least_direct_gap_eV": 3.77, "least_direct_gap_at": "zone-boundary point k = (0, 0.5, 0)", "band_gap_with_spin_orbit_eV": 3.66}, "ground_state": {"method": "r²SCAN+rVV10", "program": "dft", "energy_above_hull_meV_per_atom": 256, "band_gap_eV": 2.96, "magnetic_order": "none"}, "notes_on_the_results": {"notes": ["Spin–orbit coupling doesn't change the gap in r²SCAN on this structure, and so is taken not to change HSE06's.", "The remaining notes are on the crystal's structure and ground state.", "Its volume ends 9% smaller than in the measured structure from which it began. The calculation leaves out thermal and zero-point expansion."]}, "run_times": {"this_property": ["HSE06 single point with band energies (80 atoms, 12 k-points, bands at 7 k-points): 93 s on 32 vCPUs (Intel Xeon).", "r²SCAN single point, 2 runs (80 atoms): 15 s (18 k-points) and 45 s (60 k-points) on 16 vCPUs (Intel Xeon).", "r²SCAN single point with band energies, 3 runs (80 atoms, 18 k-points): from 30 s (bands at 15 k-points) to 85 s (bands at 96 k-points) on 16 vCPUs (Intel Xeon), summing to 2.6 min.", "r²SCAN+SOC single point with band energies (80 atoms, 18 k-points, with a search for the band edges over many further k-points): 39 s on 16 vCPUs (Intel Xeon).", "Together these used 2.0 vCPU-hours.", "Of these, the runs added for a study of the band edges with spin–orbit coupling (methods run: r²SCAN, r²SCAN+SOC) used 68 vCPU-minutes.", "A calculation may also rest on runs that weren't added for it."]}}